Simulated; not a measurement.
{"material": "amorphous SiO₂/largely crystalline HfO₂ with an oxide layer of 75% Nb and 25% Te", "family": "dipole layers between amorphous silica and largely crystalline hafnia", "design": {"dopant": "Te", "codopant": "Nb", "share": 75}, "added_cations_1e14_per_cm2": {"Nb": 5.44, "Te": 1.81}, "method": "Learned potentials made this structure. NEP89 quenched the two films, and PET-MAD relaxed them, and then, with every mass set to 25 u, melted the middle of the stack at 5000 K, held it at 3200 K for 4.5 ps, cooled it to 1400 K in 9 ps and then to 100 K, and relaxed it. r²SCAN at 500 eV (PAW, Γ point, dipole correction) then relaxed it for up to 12 steps, towards 0.12 eV/Å. Atoms tagged 0 stayed where the potentials put them, and those tagged 2 moved as one body. The undoped stacks' and crystalline oxides' values were calculated beforehand in the DFT code, with the same PAW files. A threshold shift is the vacuum step of a blank, which is the same stack with a layer of HfO₂, less this stack's.", "check_against_measurements": "This method missed its check: for six elements, differences between mean shifts were 0.32 V off, where 0.25 was allowed and predicting no change gives 0.44. That supports a large change's direction, and not its size. The other quantities are unchecked. No measured shift was compared for Nb. No measured shift was compared for Te.", "limits": "There is no silicon channel, gate metal or fixed charge, and the layer was put at the interface by hand. The potentials have no explicit long-range electrostatics. PET-MAD's energies favour large dipoles more than r²SCAN's do, so it probably exaggerates differences between layers. The slab's free faces can set its gap. The melt's height is fixed by an assumed volume for each oxide, which the added thickness mostly repeats.", "note": "This is one small glass. Its step scatters from glass to glass by 0.6 to 1.2 V, depending on the layer, so only the mean of many is a prediction. A state's shares are as the DFT code divides it among the atoms, and another division would give other shares.", "zero_of_the_shifts": "The blank only adds HfO₂ to HfO₂, which should shift nothing, yet its vacuum step lies 0.26 ± 0.05 V from that of the stack with no layer, for an unknown cause. So the zero of these shifts is unsure by about that much, and those from the blank were mostly more negative than the measured ones.", "threshold_shift_of_all_cells_V": {"mean": -0.487, "standard_error": 0.064, "cells": 126, "mean_from_the_stack_with_no_layer": -0.21}, "r2SCAN": {"vacuum_step_hafnia_less_silica_eV": -1.177, "slab_gap_eV": 3.547, "highest_filled_state_shares": {"Si": 0.02, "O": 0.92, "Hf": 0.01, "Nb": 0.02, "Te": 0.03}, "lowest_empty_state_shares": {"Si": 0.01, "O": 0.31, "Hf": 0.04, "Nb": 0.63, "Te": 0.02}, "threshold_shift_V": 0.556, "largest_force_left_eV_per_angstrom": 0.1, "dopants": {"Nb": {"effective_coordination_number": 4.86, "oxygen_bond_angstrom": 1.931, "share_of_its_oxygens_on_Si": 0.34, "share_of_its_oxygens_on_Hf": 0.48}, "Te": {"effective_coordination_number": 3.51, "oxygen_bond_angstrom": 1.946, "share_of_its_oxygens_on_Si": 0.71, "share_of_its_oxygens_on_Hf": 0.14}}, "Si_O_Si_bridges": 40, "oxygens_on_one_Si": 16, "O_O_bonds": 0}, "structure_from_the_learned_potentials": {"cell_angstrom": [10.5, 10.5, 30.0], "elements": "Si O O Si Si O O O O Si O O O Si O Si O Si O O O O Si O Si Si Si Si O O Si O O O Si Si Si Si O O O O Si O O O Si O O O O O O O O Si O O O O O O O O O Si O Si O Si O Si O O O Hf O O Hf O Hf Hf Hf O O Hf Hf O Hf O O O Hf O Hf O O O O O Hf Hf O O Hf O Hf O O O O O O Hf Hf O O Hf O O O O O Hf O Hf O O O Hf O Hf O O O Hf Hf O O Hf O O O O O O O Nb O Nb Nb O Te O Te Nb O O O O O O O O O O Nb Nb O O O", "tags": "011110101110101011011100011100110011010010000101001111111101111000100001212211212121211222211211112122212211112111122122121122222212211212112121111111111111111111111111111", "positions_angstrom": [[6.169, 8.598, 8.531], [0.328, 10.171, 11.781], [9.625, 2.839, 10.221], [9.584, 9.901, 10.774], [8.428, 1.943, 17.291], [3.147, 6.063, 6.772], [3.087, 5.94, 11.316], [7.966, 6.501, 6.028], [5.855, 8.331, 10.146], [9.337, 6.028, 11.552], [9.349, 0.718, 17.827], [3.481, 0.656, 8.192], [6.292, 10.407, 14.508], [1.668, 5.991, 7.462], [3.325, 4.77, 13.714], [1.436, 3.488, 6.163], [2.817, 9.757, 12.878], [1.917, 9.769, 11.533], [7.749, 8.847, 8.722], [1.227, 7.895, 13.474], [4.904, 1.394, 10.196], [2.046, 8.309, 10.862], [9.06, 3.06, 6.508], [9.16, 4.525, 7.153], [2.323, 1.757, 8.379], [8.707, 2.987, 11.607], [3.942, 5.859, 12.731], [1.844, 6.732, 10.572], [2.502, 4.258, 5.15], [5.231, 5.897, 5.372], [8.823, 7.849, 9.378], [8.537, 4.614, 11.555], [0.892, 1.212, 8.901], [1.892, 6.64, 8.942], [6.674, 8.872, 11.506], [8.455, 3.109, 14.485], [6.396, 6.218, 6.516], [2.759, 8.437, 13.806], [6.425, 4.864, 7.453], [9.197, 1.808, 7.542], [0.398, 6.116, 11.103], [5.918, 7.503, 7.371], [6.14, 3.351, 6.876], [2.119, 2.193, 6.827], [5.834, 2.175, 7.946], [2.821, 2.766, 9.567], [3.899, 4.96, 5.799], [7.347, 2.066, 11.609], [10.445, 3.09, 5.568], [4.702, 3.563, 6.127], [5.871, 10.183, 11.965], [2.577, 0.438, 10.688], [9.293, 2.707, 13.122], [5.548, 5.466, 12.788], [6.685, 7.766, 12.66], [3.417, 1.823, 10.788], [3.24, 2.452, 12.25], [9.077, 0.522, 9.766], [7.493, 2.953, 5.994], [3.835, 7.333, 13.406], [8.356, 6.942, 10.63], [10.111, 8.694, 9.818], [0.922, 3.604, 14.06], [9.209, 6.753, 8.36], [0.376, 6.528, 6.541], [5.028, 0.92, 8.61], [9.074, 6.583, 13.069], [9.854, 1.72, 9.024], [5.696, 10.062, 8.11], [9.309, 6.097, 6.911], [1.32, 4.409, 7.523], [6.088, 0.177, 16.101], [7.311, 10.223, 23.033], [7.963, 4.657, 14.427], [2.057, 2.487, 24.798], [5.561, 3.858, 23.323], [5.469, 3.4, 17.736], [1.978, 8.848, 20.997], [3.813, 6.442, 24.426], [4.207, 0.861, 19.028], [2.061, 3.857, 23.325], [5.664, 9.931, 19.594], [9.06, 9.109, 23.325], [5.645, 0.995, 21.055], [5.564, 5.297, 24.849], [7.374, 2.23, 20.666], [0.258, 7.529, 20.775], [7.309, 7.697, 22.841], [0.313, 6.444, 24.426], [0.308, 7.696, 22.841], [9.061, 7.738, 24.799], [5.604, 8.784, 21.227], [2.338, 10.178, 19.208], [5.563, 0.047, 24.848], [1.984, 4.817, 19.674], [0.305, 9.848, 15.275], [9.023, 8.896, 21.245], [8.999, 3.579, 21.137], [2.058, 7.737, 24.801], [4.611, 0.872, 16.312], [2.06, 9.108, 23.327], [7.313, 6.443, 24.425], [3.806, 7.696, 22.842], [8.702, 6.286, 17.81], [0.311, 1.194, 24.423], [0.311, 10.221, 23.035], [0.428, 2.121, 20.766], [5.389, 6.313, 20.863], [2.284, 1.097, 20.816], [0.513, 6.112, 18.925], [0.307, 2.445, 22.839], [3.573, 5.98, 19.142], [9.185, 6.269, 20.848], [9.152, 4.819, 19.306], [7.262, 7.14, 20.804], [9.061, 0.047, 24.849], [3.804, 2.445, 22.84], [5.347, 4.936, 19.154], [0.313, 4.973, 23.036], [2.062, 0.046, 24.849], [1.946, 6.296, 21.074], [5.558, 2.488, 24.794], [6.126, 9.326, 17.04], [3.699, 7.424, 20.699], [2.064, 5.295, 24.85], [3.811, 1.194, 24.424], [9.058, 2.488, 24.795], [3.811, 4.972, 23.035], [5.559, 7.738, 24.797], [9.061, 3.859, 23.323], [7.251, 5.284, 19.754], [7.312, 1.195, 24.422], [3.81, 10.221, 23.035], [7.349, 0.547, 19.376], [2.063, 3.581, 21.271], [5.56, 9.109, 23.324], [3.978, 2.146, 20.747], [7.306, 2.448, 22.838], [5.595, 3.548, 20.902], [10.441, 7.509, 17.455], [9.062, 5.297, 24.849], [0.418, 0.349, 19.678], [7.312, 4.974, 23.033], [3.415, 3.373, 19.113], [3.006, 8.937, 15.324], [8.195, 2.982, 18.591], [3.17, 3.3, 16.026], [7.185, 7.58, 17.189], [9.083, 1.089, 20.991], [7.097, 6.2, 13.673], [1.94, 10.363, 16.02], [0.38, 3.522, 19.283], [10.067, 8.241, 14.405], [3.921, 8.824, 19.248], [6.064, 1.294, 13.018], [2.526, 3.068, 14.073], [0.243, 6.93, 15.572], [1.526, 9.02, 17.64], [2.207, 1.039, 17.551], [9.051, 2.731, 15.971], [6.878, 7.033, 15.288], [7.062, 1.262, 16.779], [7.055, 2.312, 14.337], [8.242, 9.406, 11.522], [2.256, 1.193, 14.779], [10.031, 8.548, 19.138], [3.987, 2.361, 17.357], [9.129, 10.218, 19.529], [5.95, 6.328, 17.759], [7.212, 8.379, 19.17], [8.854, 8.475, 16.604]]}, "structure_after_r2SCAN": {"cell_angstrom": [10.5, 10.5, 30.0], "elements": "Si O O Si Si O O O O Si O O O Si O Si O Si O O O O Si O Si Si Si Si O O Si O O O Si Si Si Si O O O O Si O O O Si O O O O O O O O Si O O O O O O O O O Si O Si O Si O Si O O O Hf O O Hf O Hf Hf Hf O O Hf Hf O Hf O O O Hf O Hf O O O O O Hf Hf O O Hf O Hf O O O O O O Hf Hf O O Hf O O O O O Hf O Hf O O O Hf O Hf O O O Hf Hf O O Hf O O O O O O O Nb O Nb Nb O Te O Te Nb O O O O O O O O O O Nb Nb O O O", "tags": "011110101110101011011100011100110011010010000101001111111101111000100001212211212121211222211211112122212211112111122122121122222212211212112121111111111111111111111111111", "positions_angstrom": [[6.169, 8.598, 8.531], [0.341, 10.172, 11.784], [9.628, 2.869, 10.175], [9.596, 9.905, 10.778], [8.338, 2.006, 17.207], [3.147, 6.063, 6.772], [3.084, 5.999, 11.305], [7.966, 6.501, 6.028], [5.86, 8.327, 10.14], [9.33, 6.047, 11.535], [9.233, 0.759, 17.733], [3.481, 0.656, 8.192], [6.171, 10.451, 14.437], [1.668, 5.991, 7.462], [3.262, 4.873, 13.714], [1.436, 3.488, 6.163], [2.854, 9.788, 12.842], [1.935, 9.805, 11.513], [7.749, 8.847, 8.722], [1.28, 7.914, 13.438], [4.886, 1.433, 10.186], [2.057, 8.36, 10.81], [9.06, 3.06, 6.508], [9.16, 4.525, 7.153], [2.323, 1.757, 8.379], [8.694, 3.015, 11.542], [3.935, 5.91, 12.715], [1.84, 6.774, 10.563], [2.502, 4.258, 5.15], [5.231, 5.897, 5.372], [8.831, 7.861, 9.366], [8.53, 4.639, 11.498], [0.892, 1.212, 8.901], [1.892, 6.64, 8.942], [6.692, 8.886, 11.487], [8.452, 3.11, 14.399], [6.396, 6.218, 6.516], [2.8, 8.482, 13.787], [6.425, 4.864, 7.453], [9.197, 1.808, 7.542], [0.393, 6.168, 11.1], [5.918, 7.503, 7.371], [6.14, 3.351, 6.876], [2.119, 2.193, 6.827], [5.834, 2.175, 7.946], [2.815, 2.803, 9.531], [3.899, 4.96, 5.799], [7.325, 2.122, 11.531], [10.445, 3.09, 5.568], [4.702, 3.563, 6.127], [5.91, 10.229, 11.883], [2.561, 0.508, 10.692], [9.3, 2.718, 13.042], [5.524, 5.466, 12.73], [6.661, 7.786, 12.644], [3.406, 1.891, 10.776], [3.224, 2.554, 12.22], [9.08, 0.535, 9.786], [7.493, 2.953, 5.994], [3.888, 7.387, 13.394], [8.351, 6.971, 10.622], [10.114, 8.714, 9.8], [0.86, 3.694, 14.044], [9.209, 6.753, 8.36], [0.376, 6.528, 6.541], [5.028, 0.92, 8.61], [9.049, 6.571, 13.054], [9.854, 1.72, 9.024], [5.696, 10.062, 8.11], [9.309, 6.097, 6.911], [1.32, 4.409, 7.523], [5.988, 0.249, 16.023], [7.206, 10.346, 22.941], [7.908, 4.64, 14.354], [1.952, 2.61, 24.707], [5.456, 3.982, 23.232], [5.406, 3.47, 17.693], [1.862, 8.965, 20.902], [3.708, 6.565, 24.334], [4.114, 0.979, 18.951], [1.956, 3.98, 23.234], [5.57, 10.034, 19.51], [8.955, 9.232, 23.234], [5.539, 1.104, 20.978], [5.459, 5.42, 24.758], [7.266, 2.346, 20.588], [0.16, 7.643, 20.684], [7.204, 7.82, 22.75], [0.208, 6.567, 24.334], [0.203, 7.819, 22.75], [8.956, 7.861, 24.707], [5.515, 8.893, 21.138], [2.23, 10.298, 19.137], [5.458, 0.17, 24.757], [1.883, 4.942, 19.582], [0.29, 9.888, 15.189], [8.924, 9.008, 21.158], [8.903, 3.691, 21.044], [1.953, 7.86, 24.709], [4.512, 0.946, 16.236], [1.955, 9.231, 23.236], [7.208, 6.566, 24.333], [3.701, 7.819, 22.751], [8.602, 6.407, 17.746], [0.206, 1.317, 24.332], [0.206, 10.344, 22.944], [0.318, 2.252, 20.681], [5.289, 6.425, 20.77], [2.182, 1.219, 20.735], [0.422, 6.239, 18.831], [0.202, 2.568, 22.748], [3.475, 6.102, 19.062], [9.09, 6.382, 20.746], [9.048, 4.93, 19.212], [7.166, 7.242, 20.723], [8.956, 0.17, 24.758], [3.699, 2.568, 22.748], [5.25, 5.05, 19.067], [0.208, 5.096, 22.944], [1.957, 0.169, 24.758], [1.846, 6.409, 20.993], [5.453, 2.612, 24.703], [6.034, 9.409, 16.97], [3.6, 7.533, 20.613], [1.959, 5.418, 24.759], [3.706, 1.318, 24.332], [8.953, 2.612, 24.703], [3.706, 5.095, 22.944], [5.454, 7.861, 24.706], [8.956, 3.982, 23.232], [7.15, 5.361, 19.682], [7.207, 1.318, 24.33], [3.705, 10.344, 22.944], [7.247, 0.665, 19.306], [1.957, 3.702, 21.177], [5.455, 9.232, 23.233], [3.878, 2.264, 20.666], [7.202, 2.571, 22.747], [5.486, 3.661, 20.835], [10.348, 7.64, 17.372], [8.957, 5.42, 24.758], [0.309, 0.49, 19.592], [7.207, 5.097, 22.942], [3.316, 3.489, 19.025], [3.004, 9.008, 15.299], [8.121, 3.066, 18.487], [3.094, 3.393, 15.984], [7.105, 7.672, 17.107], [8.972, 1.206, 20.919], [7.069, 6.206, 13.627], [1.919, 10.448, 15.944], [0.281, 3.643, 19.194], [10.1, 8.3, 14.291], [3.818, 8.948, 19.181], [6.039, 1.328, 12.934], [2.466, 3.163, 14.035], [0.191, 7.012, 15.505], [1.438, 9.131, 17.57], [2.125, 1.134, 17.468], [9.017, 2.754, 15.895], [6.819, 7.026, 15.239], [6.96, 1.346, 16.694], [7.082, 2.267, 14.236], [8.268, 9.4, 11.535], [2.198, 1.269, 14.697], [9.931, 8.666, 19.052], [3.921, 2.447, 17.302], [9.022, 10.337, 19.465], [5.858, 6.427, 17.689], [7.125, 8.482, 19.094], [8.756, 8.556, 16.489]]}, "run_times": ["melt and quench of 2 cells with the learned potential PET-MAD, 64 runs (171 atoms): 3,088 to 7,959 s each on 4 vCPUs (AMD EPYC, Intel Xeon).", "r²SCAN relaxation, 128 runs (171 atoms): 127 to 1,144 s each on 16 vCPUs (AMD EPYC, Intel Xeon).", "HSE06 single point, 4 runs (171 atoms): 452 to 833 s each on 16 vCPUs (AMD EPYC, Intel Xeon)."]}